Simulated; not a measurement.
{"formula": "TiCoPt2", "space_group": "I4/mmm", "property": "plasma frequency and Fermi velocity", "method": {"name": "r²SCAN", "program": "The DFT code and BoltzTraP2 26.3.1", "known_error": "In our tests on 28 metals, its plasma frequencies missed the measured ones by 13% in the median and were mostly too high, most of all in the magnets Fe and FeSn, at 1.7 and 2.6 times the measured."}, "notes": ["BoltzTraP2 interpolated the bands from 301 irreducible k-points. The sums over the Fermi surface are at 300 K, without spin–orbit coupling. The plasma frequency is Drude's, unscreened. All electrons are taken to have one mean free path λ, which isn't calculated. Correlations that make electrons heavier are left out.", "These are the figures of the magnetic order that is given, and can change much with that order.", "The remaining notes are on the crystal's structure and ground state.", "r²SCAN can give a metal moments that are too large, or that the real one lacks, and can choose the wrong order."], "structure": {"cell": {"a": 3.853, "c": 7.628}, "sites": [["Ti", "2a", 0, 0, 0], ["Co", "2b", 0, 0, 0.5], ["Pt", "4d", 0, 0.5, 0.25]], "relaxed_in": "r²SCAN", "starting_structure": "a calculated one from the Alexandria database"}, "values": {"plasma_frequency_eV": 4.62, "rms_fermi_velocity_1e5_m_per_s": 5.16, "resistivity_times_mean_free_path_1e-16_ohm_m2": 13.1, "lowest_plasma_frequency_eV": 4.12, "highest_plasma_frequency_eV": 5.48, "resistivity_times_mean_free_path_along_best_axis_1e-16_ohm_m2": 8.92, "resistivity_times_mean_free_path_along_worst_axis_1e-16_ohm_m2": 17.2, "spin_polarisation_of_current_percent": 11}, "ground_state": {"method": "r²SCAN", "program": "dft", "energy_above_hull_meV_per_atom": 0, "magnetic_order": "ferromagnetic"}, "notes_on_the_results": {"notes": ["The plasma frequency is 4.12 eV in the ab plane and 5.48 along c, with a root mean square of 4.62.", "The resistivity times λ is 17.2 × 10⁻¹⁶ Ω m² in the ab plane and 8.92 along c, with a harmonic mean of 13.1.", "The mean plasma frequency is 3.44 eV for the majority spin and 3.08 eV for the minority spin, which add in squares. In these sums the two spins have 0.22 and 0.21 states per eV and atom, with root-mean-square velocities of 5.39 and 4.91 × 10⁵ m/s. With one relaxation time, the current's spin polarisation is 11%, in favour of the majority spin."]}, "run_times": {"this_property": ["r²SCAN single point with band energies, 3 runs (4 atoms, 3,456 k-points, spin-polarised): from 10 s (bands at 301 k-points) to 15 s (bands at 320 k-points) on 16 vCPUs (AMD EPYC), summing to 36 s.", "BoltzTraP2, band interpolation and Boltzmann transport, 2 runs (4 atoms, 8 bands): 18 s (163 irreducible k-points) and 21 s (301 irreducible k-points) on 4 vCPUs (AMD EPYC).", "Together these used 12 vCPU-minutes."]}}